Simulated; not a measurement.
{"formula": "PtSnSe", "space_group": "P2_13", "property": "effective masses", "method": {"name": "r²SCAN without spin–orbit coupling or phonons, as the bare bands' conductivity masses, averaged over each edge's carriers at 300 K", "program": "The DFT code and BoltzTraP2 26.3.1", "known_error": "In our tests against HSE06 with spin–orbit coupling, r²SCAN's mean masses were 8% off for the electrons of 12 semiconductors and 13% off for the holes of nine, which were mostly too light."}, "notes": ["The distance to the next band is the least at one k-point, among the states within 0.1 eV of the edge.", "Coordinates of k are in the reciprocal axes of the conventional cell."], "structure": {"cell": {"a": 6.319}, "sites": [["Pt", "4a", 0.003, 0.003, 0.003], ["Sn", "4a", 0.378, 0.378, 0.378], ["Se", "4a", 0.6221, 0.6221, 0.6221]], "relaxed_in": "r²SCAN", "starting_structure": "a calculated one from the Materials Project"}, "values": {"electron_mass_mₑ": 1.4, "electron_density_of_states_mass_mₑ": 3.4, "effective_density_of_conduction_states_at_300_K_per_cm3": 1.5e+20, "conduction_bottom_at": "near k = (0.12, 0, 0)", "distance_to_the_next_conduction_band_eV": 0.0, "hole_mass_mₑ": 0.32, "hole_density_of_states_mass_mₑ": 1.9, "effective_density_of_valence_states_at_300_K_per_cm3": 6.5e+19, "valence_top_at": "near k = (0.35, 0, 0.32)", "distance_to_the_next_valence_band_eV": 0.27}, "ground_state": {"method": "r²SCAN", "program": "dft", "energy_above_hull_meV_per_atom": 7, "magnetic_order": "none"}, "notes_on_the_results": {"notes": ["The remaining notes are on the crystal's structure and ground state.", "The crystal lies 7 meV per atom above another structure of this formula, one built by analogy with a form of PtGeSe, in space group Pca2_1.", "At its size, the gap in r²SCAN is typically 20 to 40% too narrow, by our tests, and can be under half the real one."]}, "run_times": {"this_property": ["r²SCAN single point with band energies, 2 runs (12 atoms, 5×5×5 k-mesh): 11 s (bands at 2 k-points) and 16 s (bands at 22 k-points) on 4 vCPUs (AMD EPYC).", "r²SCAN single point with band energies, 5 runs (12 atoms, 5×5×5 k-mesh): from 26 s (bands at 244 k-points) to 38 s (bands at 320 k-points) on 16 vCPUs, summing to 2.8 min.", "BoltzTraP2, band interpolation and Boltzmann transport (12 atoms, 7 bands, 619 irreducible k-points): 23 s on 4 vCPUs (AMD EPYC).", "Together these used 49 vCPU-minutes."]}}